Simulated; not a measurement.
{"formula": "Pd2PtZn", "space_group": "P4/mmm", "property": "Bader charges", "method": {"name": "r²SCAN, with Bader's analysis of the density", "program": "our DFT code", "known_error": "In our tests on over 100 crystals, our DFT code's and VASP's mean charges of an element differed by 0.01 e in the median, and by about 0.3 e at most, in perchlorates, where our DFT code's match a calculation with all the electrons."}, "notes": ["A Bader charge is not an oxidation state: in a salt it's usually smaller, and in an alloy it also counts how the atoms share the space.", "Our own script averages the atoms' charges, and gives any maximum of the density on a bond between two like atoms of a non-metal or metalloid to those atoms.", "Electrons between the atoms, as in an electride, count as an atom's unless the density has a maximum there.", "The values leave out spin–orbit coupling."], "structure": {"cell": {"a": 3.879, "c": 3.881}, "sites": [["Pd", "2e", 0, 0.5, 0.5], ["Pt", "1a", 0, 0, 0], ["Zn", "1c", 0.5, 0.5, 0]], "relaxed_in": "r²SCAN", "starting_structure": "a calculated one from the Alexandria database"}, "values": {"mean_charges_e": {"Pd": -0.1, "Pt": -0.47, "Zn": 0.67}, "mean_basin_volumes_Å3": {"Pd": 15.0, "Pt": 17.8, "Zn": 10.6}}, "ground_state": {"method": "r²SCAN", "program": "our DFT code", "energy_above_hull_meV_per_atom": 44, "magnetic_order": "none"}, "run_times": {"this_property": ["Our DFT code, r²SCAN single point with Bader charges (4 atoms, 3,456 k-points): 17 s on 4 vCPUs (AMD EPYC)."]}}